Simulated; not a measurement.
{"formula": "K2TlCeSe4", "space_group": "P2/m", "property": "magnetic ground state among collinear orders", "method": {"name": "r²SCAN+rVV10", "program": "dft", "known_error": "On compounds of Ce, Yb and the actinides in our tests, it told rightly whether a magnet has a net moment or is an antiferromagnet in 29 of 41, and gave moments to 30 of 43 that have no magnetic order. Its competing phases and elements may have used any of our builds. Put on one zero, their energies agreed within 0.13 meV per atom in nine of ten, but about one magnetic run in fifty ended in another state."}, "notes": ["The moments are spins alone, and a site's is that within a sphere whose radius is about 0.4 of its atom's shortest bond.", "The values with spin–orbit coupling rest on a further run, with no atom moved and the spins started along c. All the others leave it out. A small change in Ce's spin doesn't show that the coupling matters little.", "The polarisation is averaged over about 0.1 eV.", "r²SCAN leaves the 4f electron of trivalent Ce at the Fermi level, which can make an insulator a metal. A partly filled 4f shell has several states in r²SCAN, and a calculation can end in one that is up to 0.1 eV per atom above the lowest.", "r²SCAN+rVV10 can give a metal moments that are too large, or that the real one lacks, and can choose the wrong order.", "The moment on Ce is the spin alone, without the orbital moment, which opposes the spin and is usually larger."], "caution": "Some of these results are doubtful; see the notes after them.", "values": {"magnetic_order": "ferromagnetic", "kind_of_order_is_decided_in_this_method": false, "net_moment_μB_per_formula_unit": 0.71, "magnetisation_T": 0.035, "site_moments_μB": {"Ce": 0.75}, "spin_polarisation_at_fermi_level_percent": 79, "with_spin_orbit": {"sizes_of_spin_moments_μB": {"Ce": 0.73}, "net_spin_moment_μB_per_formula_unit": 0.69}, "without_it_on_the_same_k_points": {"sizes_of_spin_moments_μB": {"Ce": 0.75}, "net_spin_moment_μB_per_formula_unit": 0.71}, "list_of_orders": [{"order": "spins opposed in none of the Ce–Ce pairs at 4.24 Å, all at 7.39 Å and all at 8.04 Å", "energy_meV_per_magnetic_atom": -0.2}, {"order": "spins opposed in none of the Ce–Ce pairs at 4.24 Å, none at 7.39 Å and all at 8.04 Å", "energy_meV_per_magnetic_atom": 0.0}, {"order": "parallel spins", "energy_meV_per_magnetic_atom": 0}, {"order": "spins opposed in none of the Ce–Ce pairs at 4.24 Å, all at 7.39 Å and none at 8.04 Å", "energy_meV_per_magnetic_atom": 0.2}, {"order": "spins opposed in all of the Ce–Ce pairs at 4.24 Å, none at 7.39 Å and none at 8.04 Å", "energy_meV_per_magnetic_atom": 1.5}]}, "structure": {"cell": {"a": 7.395, "b": 4.244, "c": 8.037, "beta": 108.67}, "sites": [["K", "1a", 0, 0, 0], ["K", "1e", 0.5, 0.5, 0], ["Tl", "1f", 0, 0.5, 0.5], ["Ce", "1g", 0.5, 0, 0.5], ["Se", "2m", 0.2328, 0, 0.7079], ["Se", "2n", 0.2685, 0.5, 0.2834]], "relaxed_in": "r²SCAN+rVV10", "starting_structure": "a calculated one from the Alexandria database"}, "ground_state": {"method": "r²SCAN+rVV10", "program": "dft", "energy_above_hull_meV_per_atom": 61}, "notes_on_the_results": {"notes": ["By their coarse meshes of k-points, the list's energies can be several meV off.", "The magnetic order is undecided, since the lowest states are too close to rank with confidence. One of them has opposed spins and no net moment, and the values are for another.", "This is the lowest state found from nine collinear starts. The list's distances and energies, per Ce, are from rougher runs with fewer k-points, on the structure relaxed from parallel spins. With the full k-points, and relaxed only where that promised a gain, the best other state lies within 0.1 meV per Ce of it. The list leaves out further states, from +1.6 up."]}}